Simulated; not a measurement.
{"formula": "Sr3Ru2O9", "space_group": "P-1", "property": "orbital make-up of the electronic states", "method": {"name": "r²SCAN, with Löwdin's projections of the states", "program": "our DFT code", "known_error": "In our tests on 61 crystals, our DFT code and VASP agreed within 0.05 eV on a centre and 1 point on a share nine times in ten, but another choice of orbitals often changes a share by 10 to 60% of itself, and typically moves a centre by 0.1 eV, or by 0.3 for an early metal's d and 0.7 for a metal's p."}, "notes": ["Our DFT code projects the states on free atoms' orbitals, made orthogonal by Löwdin's method, and our own script averages over energy, so counts and shares are approximate.", "A shell's centre is the mean energy of the middle 80% of its filled states, over all its element's atoms, and its marks are the means around their 10% and 90% points. Its count includes its share of the bonds, so a formally empty shell has one too.", "What a shell has below the lowest energy that is counted, as in the 2s bands of N, O and F, is left out, so its count can be short.", "Energies are from the valence-band top, and states are counted down to −12 eV. A shell may have gaps between its marks, so its centre is a mean and needn't be a level. Weight in a distant band can pull a mark far out, and the centre too.", "The shares of the highest filled and the lowest empty state are means over any states that are degenerate with them. Those within 0.3 eV can differ, since a flatter band nearby can outweigh that state.", "The rest of the states lies in shells that aren't named, such as most elements' outer s, or in no orbital, as between the atoms. Most metals' empty p shells aren't projected on, so their neighbours' counts and shares take in part of that weight.", "The empty d shell of Sr is projected on for the shares, and not for the counts.", "The d shell of Sr is wide enough to take in part of the neighbours' states, so its weight in the filled states can be too high.", "The remaining notes are on the crystal's structure and ground state.", "r²SCAN can choose the wrong magnetic order, or give one to a crystal that really has none."], "caution": "The crystal's structure or ground state is in some doubt; see the notes after the results.", "values": {"filled_shells": {"Ru 4d": {"electrons_per_atom": 5.4, "centre_eV": -5.22, "lower_mark_eV": -6.7, "upper_mark_eV": -0.7}, "O 2p": {"electrons_per_atom": 4.9, "centre_eV": -3.25, "lower_mark_eV": -6.1, "upper_mark_eV": -1.3}}, "shares_within_0.3_eV_of_the_valence_band_top_percent": {"O 2p": 54, "Ru 4d": 40, "Sr 4d": 3, "the rest": 3}, "shares_within_0.3_eV_of_the_conduction_band_bottom_percent": {"O 2p": 52, "Ru 4d": 42, "Sr 4d": 2, "the rest": 3}, "shares_of_the_highest_filled_state_percent": {"O 2p": 56, "Ru 4d": 39, "Sr 4d": 2, "the rest": 2}, "shares_of_the_lowest_empty_state_percent": {"O 2p": 51, "Ru 4d": 42, "Sr 4d": 3, "the rest": 4}, "other_spins_edge_below_the_valence_band_top_eV": 0.15, "other_spins_edge_above_the_conduction_band_bottom_eV": 0.19, "top_and_bottom_have_opposite_spins": false}, "structure": {"cell": {"a": 6.968, "b": 8.149, "c": 14.132, "alpha": 80.15, "beta": 85.49, "gamma": 80.95}, "sites": [["Sr", "2i", 0.0997, 0.2649, 0.1967], ["Sr", "2i", 0.1133, 0.2474, 0.6919], ["Sr", "2i", 0.2527, 0.017, 0.4412], ["Sr", "2i", 0.259, 0.0308, 0.943], ["Sr", "2i", 0.386, 0.5118, 0.3785], ["Sr", "2i", 0.3939, 0.5065, 0.8784], ["Ru", "2i", 0.1411, 0.6515, 0.5816], ["Ru", "2i", 0.143, 0.6554, 0.0782], ["Ru", "2i", 0.3421, 0.8416, 0.1836], ["Ru", "2i", 0.3464, 0.8435, 0.6823], ["O", "2i", 0.0325, 0.7467, 0.472], ["O", "2i", 0.0386, 0.7654, 0.969], ["O", "2i", 0.0399, 0.4487, 0.3424], ["O", "2i", 0.0597, 0.8574, 0.1423], ["O", "2i", 0.0637, 0.8703, 0.6387], ["O", "2i", 0.0681, 0.4418, 0.8677], ["O", "2i", 0.2599, 0.8525, 0.3063], ["O", "2i", 0.2654, 0.8806, 0.8001], ["O", "2i", 0.2767, 0.4479, 0.5521], ["O", "2i", 0.283, 0.4567, 0.0572], ["O", "2i", 0.2901, 0.6061, 0.2044], ["O", "2i", 0.2982, 0.6108, 0.7082], ["O", "2i", 0.3594, 0.0481, 0.1173], ["O", "2i", 0.3768, 0.0404, 0.606], ["O", "2i", 0.3815, 0.7508, 0.5499], ["O", "2i", 0.3882, 0.2232, 0.3005], ["O", "2i", 0.3917, 0.7665, 0.0485], ["O", "2i", 0.3964, 0.2241, 0.7948]], "relaxed_in": "r²SCAN", "starting_structure": "a calculated one from the Alexandria database"}, "ground_state": {"method": "r²SCAN", "program": "our DFT code", "energy_above_hull_meV_per_atom": 18, "magnetic_order": "ferrimagnetic", "kind_of_order_is_decided_in_this_method": false}, "notes_on_the_results": {"notes": ["The remaining notes are on the crystal's structure and ground state.", "The crystal's relaxation began in space group R-3c with 28 atoms in the primitive cell, and didn't keep that symmetry.", "The magnetic order is undecided, since the orders that were compared may have ended in different structures or states.", "Without a U, the gap in r²SCAN of a compound with moments on an open d shell can be several times too narrow.", "The ground state leaves out spin–orbit coupling, which is strong on Ru, and can change or remove the moments, and with them the order and any gap."]}, "run_times": {"this_property": ["Our DFT code, r²SCAN single point with density of states, 2 runs (56 atoms, 60 k-points, 224-point k-mesh for the density of states, spin-polarised): 15 min each on 16 vCPUs (Intel Xeon).", "Of these, the runs added for the analysis of the shells (methods run: r²SCAN) used 4.1 vCPU-hours.", "Of these, the runs added for the analysis of the band edges (methods run: r²SCAN) used 4.0 vCPU-hours.", "A calculation may also rest on runs that weren't added for it."]}}